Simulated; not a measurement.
{"formula": "MgGeAs2", "space_group": "I-42d", "property": "thermal expansion", "method": {"name": "the quasi-harmonic approximation to first order (Grüneisen's relation), by finite displacements in r²SCAN", "program": "The DFT code for the forces and stresses, with our own scripts for the phonons and their sums", "known_error": "In our test of r²SCAN on 31 insulators without moments, mostly simple and all bonded in three dimensions, the mean coefficient near 300 K was typically 9% from the measured one, and nine in ten were within 20%, while the seven whose axes were compared, all uniaxial, were typically 1 × 10⁻⁶/K off along an axis and 4 at worst, which a crystal that expands more may exceed."}, "notes": ["The phonons are frozen waves at 3 special wavevectors, in supercells of up to 32 atoms, with the crystal pulled and pushed by up to 0.8%.", "The modes and the stiffness are kept as at 0 K, so above 300 K a real crystal's coefficient usually rises further than these do.", "The full quasi-harmonic approximation, which lets the crystal soften as it swells and here, as a simplification, takes each frequency as a straight line in the strain, tends to overshoot in insulators.", "The listed modes are at the volume of 0 K, and their Grüneisen parameters are for pressure from all sides. A single mode's is less sure than a group's, above all at a low frequency.", "Left out are defects, melting and other changes of phase, and any anharmonicity beyond the modes' shift with strain.", "A mean coefficient is over the directions, and at one temperature unless a range is named. The bulk moduli are Reuss's bound. Those at 0 and 300 K are the static lattice's at those temperatures' volumes, so they have only the softening that comes from swelling. The modes are grouped by frequency, and their Grüneisen parameters are weighted by heat capacity. Those, the thermal pressures and any compliances are at the volume of 0 K with zero-point motion, and the mean coefficient is the thermal pressure over three times the modulus there.", "Wavevectors q are in the reciprocal axes of the conventional cell.", "The remaining notes are on the crystal's structure and ground state.", "The gap in r²SCAN is typically 20 to 30% too narrow, by our tests."], "values": {"mean_linear_expansion_at_300_K_1e-6_per_K": 5.6, "expansion_by_axis_at_300_K_1e-6_per_K": {"a": 7.5, "b": 7.5, "c": 1.7}, "thermal_pressure_by_axis_at_300_K_MPa_per_K": {"a": 1.1, "b": 1.1, "c": 0.83}, "compliances_at_0_K_per_TPa": {"S11 + S12": 13.9, "S13": -9.01, "S33": 25.4}, "mean_linear_expansion_by_temperature_1e-6_per_K": {"100 K": 1.5, "200 K": 4.6, "300 K": 5.6, "400 K": 5.9, "500 K": 6.1, "700 K": 6.3, "1000 K": 6.4, "1300 K": 6.4}, "mean_linear_expansion_from_300_to_1000_K_1e-6_per_K": 6.2, "fully_quasi_harmonic_expansion_at_300_K_1e-6_per_K": 5.7, "mean_gruneisen_parameter_at_300_K": 0.63, "mean_frequency_by_third_of_the_modes_cm-1": {"lowest": 80, "middle": 207, "highest": 281}, "gruneisen_parameter_by_third_of_the_modes": {"lowest": -0.5, "middle": 1.1, "highest": 1.5}, "part_of_mean_expansion_by_third_of_the_modes_1e-6_per_K": {"lowest": -1.7, "middle": 3.3, "highest": 4.0}, "thermal_pressure_at_300_K_MPa_per_K": 0.97, "zero_point_swelling_percent_of_volume": 0.42, "volume_at_300_K_Å3_per_atom": 24.82, "density_at_300_K_g_per_cm3": 4.13, "static_bulk_modulus_GPa": 59, "bulk_modulus_at_0_K_GPa": 58, "bulk_modulus_at_300_K_GPa": 58, "heat_capacity_at_constant_pressure_at_300_K_J_per_K_mol_atoms": 23.1, "specific_heat_at_300_K_J_per_g_K": 0.374, "calculated_wavevectors": [{"at": "q = (1/4, 1/4, 1/2)", "percent_of_zone": 50.0, "modes_as_cm-1_and_gruneisen_parameter": [[43, -1.6], [51, -0.4], [74, -1.1], [75, -1.2], [78, -0.8], [100, -0.2], [105, 0.0], [115, 0.0], [128, 0.8], [156, 0.8], [179, 1.05], [186, 1.14], [243, 1.2], [249, 1.37], [253, 1.31], [257, 1.45], [258, 1.49], [267, 1.26], [274, 1.4], [277, 1.43], [285, 1.64], [288, 1.54], [294, 1.56], [303, 1.35]]}, {"at": "q = (1/4, 1/4, 0)", "percent_of_zone": 25.0, "modes_as_cm-1_and_gruneisen_parameter": [[43, -0.4], [57, -0.1], [77, -1.1], [81, 0.3], [83, -0.7], [89, -0.2], [103, -0.1], [115, 0.2], [121, -0.1], [162, 0.8], [183, 0.92], [194, 1.14], [235, 1.16], [244, 1.4], [246, 1.32], [257, 1.42], [259, 1.47], [263, 1.32], [276, 1.45], [278, 1.47], [285, 1.69], [288, 1.53], [293, 1.61], [307, 1.29]]}, {"at": "q = (1/4, 1/4, 1)", "percent_of_zone": 25.0, "modes_as_cm-1_and_gruneisen_parameter": [[65, -0.8], [65, -0.8], [70, -0.6], [70, -0.6], [88, -0.5], [88, -0.5], [98, -0.3], [98, -0.3], [147, 0.9], [147, 0.9], [179, 1.12], [179, 1.12], [252, 1.29], [252, 1.29], [256, 1.46], [256, 1.46], [263, 1.35], [263, 1.35], [277, 1.28], [277, 1.28], [286, 1.6], [286, 1.6], [294, 1.52], [294, 1.52]]}]}, "structure": {"cell": {"a": 5.962, "c": 11.097}, "sites": [["Mg", "4a", 0, 0, 0], ["Ge", "4b", 0, 0, 0.5], ["As", "8d", 0.2752, 0.25, 0.125]], "relaxed_in": "r²SCAN", "starting_structure": "a calculated one from the Materials Project"}, "ground_state": {"method": "r²SCAN", "program": "dft", "energy_above_hull_meV_per_atom": 8, "magnetic_order": "none"}, "notes_on_the_results": {"notes": ["As a check, a set that samples the zone more coarsely (2 special wavevectors, in supercells of up to 32 atoms) gives a mean coefficient of 5.4 × 10⁻⁶/K and a mean Grüneisen parameter of 0.61, both at 300 K. Along an axis the two sets' coefficients differ by up to 1.2 × 10⁻⁶/K. Both sets were chosen by the learned potentials PET-OMAD and PET-MAD, which give 6.5 and 5.1 × 10⁻⁶/K for the mean coefficient at 300 K, on structures that the potentials relaxed and DFT didn't.", "In the coarser set of wavevectors, the Grüneisen parameters of the groups of modes differ by up to 0.08, and their mean frequencies by up to 1%.", "Modes with a negative Grüneisen parameter, which stiffen as the crystal swells, take 1.8 × 10⁻⁶/K from the mean coefficient, which is 24% of what the rest adds. In the coarser set that share is 27%. They lie at 70 cm⁻¹ on average, with 63% of their kinetic energy on As.", "In DFT the crystal has no imaginary mode at the wavevectors that were calculated for these numbers, near the volume that zero-point motion gives it. It is stable throughout the zone in the learned potentials PET-OMAD, PET-MAD and PET-OMat, on structures that the potentials relaxed and DFT didn't.", "A separate calculation of its harmonic spectrum, by frozen waves, found no imaginary mode at its own wavevectors."]}, "run_times": {"this_property": ["The learned potential PET-OMAD, relaxation, and quasi-harmonic phonons in supercells (8-atom unit cell): 98 s on 4 vCPUs (AMD EPYC).", "The learned potential PET-MAD, relaxation, and quasi-harmonic phonons in supercells (8-atom unit cell): 4.1 min on 4 vCPUs (AMD EPYC).", "The learned potential PET-OMat, relaxation, and quasi-harmonic phonons in supercells (8-atom unit cell): 95 s on 4 vCPUs (AMD EPYC).", "r²SCAN single point, 12 runs (8 atoms, 147 k-points): 8 to 14 s each on 4 vCPUs (AMD EPYC), summing to 2.2 min.", "r²SCAN single point, 96 runs (32 atoms): from 19 s to 65 s (both of those: 36 k-points) on 16 vCPUs, summing to 59 min.", "Together these used 16 vCPU-hours."]}}